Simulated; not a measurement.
{"formula": "Ba6Au3Br2", "space_group": "C2/m", "property": "orbital make-up of the electronic states", "method": {"name": "r²SCAN, with Löwdin's projections of the states", "program": "our DFT code", "known_error": "In our tests on 61 crystals, our DFT code and VASP agreed within 0.05 eV on a centre and 1 point on a share nine times in ten, but another choice of orbitals often changes a share by 10 to 60% of itself, and typically moves a centre by 0.1 eV, or by 0.3 for an early metal's d and 0.7 for a metal's p."}, "notes": ["Our DFT code projects the states on free atoms' orbitals, made orthogonal by Löwdin's method, and our own script averages over energy, so counts and shares are approximate.", "A shell's centre is the mean energy of the middle 80% of its filled states, over all its element's atoms, and its marks are the means around their 10% and 90% points. Its count includes its share of the bonds, so a formally empty shell has one too.", "Energies are from the Fermi level, and states are counted down to −12 eV, or −17 for Ba 5p and Br 4p. A shell may have gaps between its marks, so its centre is a mean and needn't be a level. Weight in a distant band can pull a mark far out, and the centre too.", "Densities of states are of both spins, and are converged to about 5%, except beside narrow peaks and in dips. Those at the Fermi level are averaged over about 0.1 eV, so beside a steep edge they take in its tail.", "The rest of the states lies in shells that aren't named, such as most elements' outer s, or in no orbital, as between the atoms. Most metals' empty p shells aren't projected on, so their neighbours' counts and shares take in part of that weight.", "The empty d shell of Ba is projected on for the shares, and not for the counts.", "The d shell of Ba is wide enough to take in part of the neighbours' states, so its weight at the Fermi level can be too high.", "These states are calculated without spin–orbit coupling, which would split Au 5d, Ba 5p and Br 4p."], "values": {"filled_shells": {"Ba 5p": {"electrons_per_atom": 6.0, "centre_eV": -14.66, "lower_mark_eV": -14.8, "upper_mark_eV": -14.6}, "Au 5d": {"electrons_per_atom": 9.8, "centre_eV": -4.85, "lower_mark_eV": -5.0, "upper_mark_eV": -4.8}, "Br 4p": {"electrons_per_atom": 5.8, "centre_eV": -5.58, "lower_mark_eV": -5.7, "upper_mark_eV": -5.2}}, "states_at_the_fermi_level_per_eV_per_atom": 0.56, "mean_states_per_eV_per_atom_in_ranges_from_the_fermi_level": {"−1.5 to 0 eV": 0.42, "−0.3 to 0 eV": 0.61, "0 to 0.3 eV": 0.76, "0 to 1.5 eV": 1.04}, "shares_at_the_fermi_level_percent": {"Ba 5d": 67, "Br 4p": 1, "Au 5d": 1, "the rest": 31}, "states_at_the_fermi_level_per_eV_per_atom_of_its_element": {"Ba 5d": 0.69, "Au 5d": 0.014, "Br 4p": 0.037}}, "structure": {"cell": {"a": 8.18, "b": 14.187, "c": 8.471, "beta": 108.98}, "sites": [["Ba", "4i", 0.2595, 0, 0.7765], ["Ba", "8j", 0.2438, 0.166, 0.2277], ["Au", "2a", 0, 0, 0], ["Au", "4g", 0, 0.3307, 0], ["Br", "4h", 0, 0.1658, 0.5]], "relaxed_in": "r²SCAN", "starting_structure": "a calculated one from the Alexandria database"}, "ground_state": {"method": "r²SCAN", "program": "our DFT code", "energy_above_hull_meV_per_atom": 15, "magnetic_order": "none"}, "notes_on_the_results": {"notes": ["Within 1.5 eV of the Fermi level the density of states, per eV and atom and averaged over about 0.1 eV, is highest (1.46) at +1.10 eV. Unaveraged, it is under 0.002, as in a gap or a very light band, from about −3.77 to −1.47 eV."]}, "run_times": {"this_property": ["Our DFT code, r²SCAN single point with density of states, 2 runs (11 atoms, 180 k-points, 800-point k-mesh for the density of states): 33 s to 4.4 min each on 16 vCPUs.", "Of these, the runs added for the analysis of the shells (methods run: r²SCAN) used 8.8 vCPU-minutes.", "Of these, the runs added for the analysis of the Fermi level (methods run: r²SCAN) used 70 vCPU-minutes.", "A calculation may also rest on runs that weren't added for it."]}}